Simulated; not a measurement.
{"formula": "CaMn2O2(PO4)2", "space_group": "Fddd", "property": "electric field gradients and quadrupole couplings", "method": {"name": "r²SCAN+U (U = 1.7 eV on Mn)", "program": "dft", "known_error": "In our tests on 74 crystals, none a known magnet or with a U, 83 quadrupole couplings lay typically 10% from the measured ones, but small ones can be far off, and in four salts with nearly degenerate d orbitals Fe's Mössbauer splittings were mostly 1.6 to 3 times too large."}, "notes": ["The gradients are for atoms at rest. Vzz is the tensor's principal value of largest size. A coupling is the size of eQVzz/h, for the isotope's tabulated quadrupole moment Q (Stone, IAEA, INDC(NDS)-0833, 2021). A site's number counts its element's sites in the structure's order.", "The gradients are those of the magnetic state, whose order, uneven filling of the orbitals or slight distortion can give a site a gradient or an asymmetry that the structure's symmetry forbids. Where it makes a site's atoms differ, the largest is given. An NQR line leaves out the hyperfine field of that order, which would split it.", "The remaining notes are on the crystal's structure and ground state.", "In our tests on oxides, the gap in r²SCAN with a U missed measured ones by 0.5 eV on average, and was about as often too wide as too narrow.", "r²SCAN+U can choose the wrong magnetic order, or give one to a crystal that really has none."], "caution": "Some of these results are doubtful; see the notes after them.", "values": {"sites": {"Ca": {"Vzz_1e21_V_per_m2": 4.45, "asymmetry": 0.66, "isotope": "43Ca", "quadrupole_coupling_size_MHz": 4.39, "highest_NQR_line_MHz": 0.897}, "Mn": {"Vzz_1e21_V_per_m2": -19.8, "asymmetry": 0.11, "Vzz_axis": "towards a neighbouring O", "isotope": "55Mn", "quadrupole_coupling_size_MHz": 158, "highest_NQR_line_MHz": 47.3}, "P": {"Vzz_1e21_V_per_m2": 1.74, "asymmetry": 0.12}, "O1": {"Vzz_1e21_V_per_m2": 7.79, "asymmetry": 0.27, "isotope": "17O", "quadrupole_coupling_size_MHz": 4.82, "highest_NQR_line_MHz": 1.43}, "O2": {"Vzz_1e21_V_per_m2": 10.2, "asymmetry": 0.28, "isotope": "17O", "quadrupole_coupling_size_MHz": 6.33, "highest_NQR_line_MHz": 1.87}, "O3": {"Vzz_1e21_V_per_m2": 9.8, "asymmetry": 0.91, "isotope": "17O", "quadrupole_coupling_size_MHz": 6.07, "highest_NQR_line_MHz": 1.63}}}, "structure": {"origin_choice": 2, "cell": {"a": 7.072, "b": 11.303, "c": 15.801}, "sites": [["Ca", "8a", 0.125, 0.125, 0.125], ["Mn", "16d", 0.5, 0.5, 0.5], ["P", "16g", 0.125, 0.125, 0.3351], ["O", "16g", 0.125, 0.125, 0.5401], ["O", "32h", 0.0481, 0.3667, 0.5265], ["O", "32h", 0.1133, 0.015, 0.8576]], "relaxed_in": "r²SCAN+U (U = 1.7 eV on Mn)", "starting_structure": "a calculated one from the Materials Project"}, "ground_state": {"method": "r²SCAN+U", "program": "dft", "energy_above_hull_meV_per_atom": 90, "magnetic_order": "antiferromagnetic"}, "notes_on_the_results": {"notes": ["Among the atoms of Mn, Vzz lies along 4 different directions.", "By Löwdin's projections, Mn's d orbitals hold 4.96 electrons, and dxy + dx²−y² − (dxz + dyz)/2 − dz² is −0.37, with z along the axis of Vzz. These counts move charge from anions to cations, so they compare only between sites with like neighbours, and to about 0.03 electron. A positive imbalance makes Vzz more positive, but uneven p orbitals, which aren't counted, often outweigh it.", "Where the asymmetry is near 1, Vzz's sign and axis say little.", "The remaining notes are on the crystal's structure and ground state.", "The electrons with a U may settle in several states, and this is the lowest that a search found in this cell."]}, "run_times": {"this_property": ["r²SCAN+U single point with electric field gradients (30 atoms, 135 k-points, spin-polarised): 40 s on 16 vCPUs (AMD EPYC).", "r²SCAN+U single point (30 atoms, 135 k-points, spin-polarised): 52 s on 16 vCPUs (AMD EPYC).", "Together these used 25 vCPU-minutes."]}}